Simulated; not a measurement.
{"title": "Selective deposition: MoCl₅ [molybdenum pentachloride] on a layer of the inhibitor Si(nPr)(OMe)₃ [trimethoxy(propyl)silane] on hydroxylated monoclinic ZrO₂(-111), with 4.5 bridging OH per nm²", "layer": {"each_molecule_binds_by": "Si(nPr)(OMe)₃ + H* → SiC₅H₁₃O₂* + CH₄O", "molecules_in_the_full_cell": 3, "molecules_per_nm2": 2.3, "note": "The layer is taken as given here, whether or not it would form and last at a process's temperature."}, "notation": "A star marks what is bound to the surface, and an inhibitor's group is written as its formula in square brackets.", "series": [{"series": "Selective deposition: MoCl₅ [molybdenum pentachloride] on a layer of Si(nPr)(OMe)₃ [trimethoxy(propyl)silane] on each surface", "what_changes": "the surface"}, {"series": "Selective deposition: each precursor on a layer of Si(nPr)(OMe)₃ [trimethoxy(propyl)silane] on hydroxylated monoclinic ZrO₂(-111), with 4.5 bridging OH per nm²", "what_changes": "the precursor"}, {"series": "Selective deposition: MoCl₅ [molybdenum pentachloride] on a layer of each inhibitor on hydroxylated monoclinic ZrO₂(-111), with 4.5 bridging OH per nm²", "what_changes": "the inhibitor"}], "method": {"slab": "The slab was cut from the bulk crystal, with 3 trilayers, of which the lowest is held. Water was split on it, at places that were sought with the learned potential PET-MAD and ranked in r²SCAN+rVV10. Its back has the same ending, which is held too. Learned potentials proposed the layer's packing. For this record DFT relaxed all but the 45 held atoms of the slab's 186 (Zr₃₆Si₃C₁₅H₄₈O₈₄), in a periodic cell of 11.97 by 12.18 Å at 114° (1.33 nm²) that is 30 Å high. Those atoms and that height are the full layer's.", "dft": "Plane-wave PAW DFT, with a cutoff of 540 eV (around which the plane waves fade out), the Γ point alone, Gaussian smearing of 0.01 eV and a dipole correction. Each gas is one molecule in a box, at the same cutoff. Structures were converged on r²SCAN+rVV10's own forces, to 0.05 eV/Å, or at worst 0.1, unless a doubt says otherwise, by our optimiser, in which a learned potential only chooses the next point. Each energy is then a single point with a search for lower electronic states, magnetic ones included. The values in HSE06-D3(BJ), optB88-vdW and rev-vdW-DF2 are such single points on r²SCAN+rVV10's structures, and not those methods' own minima or saddles.", "search": "The structures were proposed by the potential PET-MAD (PET-MAD-S 1.6, learned from r²SCAN without spin), with D3(BJ) added. For binding, the whole precursor was dropped on the layer from up to 30 starts, and the lowest were briefly annealed with the layer. A reaction's own start counts as bound too, unless the potential's way in to it has a hump that would hinder it. A lower start behind such a hump is noted, or listed as a reaction if it binds by over 1.8 eV. Each search's energies count from the lowest, in DFT, of a few forms of the layer alone, among them any lower one that it had itself made. These reactions were searched, unless a note says otherwise: the sort that is fastest on the clean face and up to two others, at the roomiest places that the layer leaves, and the likeliest of a few sorts of attack on the inhibitor. For each, the precursor was lowered into the layer from up to 30 starts, held with its bonds half made, and annealed. The lowest structures were climbed to saddles, or scanned along those bonds. Where the top was low, the precursor was also drawn back out by stages, to look for a higher point on its way in. DFT then converged the best path's top and its products, but didn't follow the path between them. A saddle has a negative curvature in DFT along the reacting bonds, and may have soft unstable motions besides. Where none was reached, the top is a structure that springs held, without the springs' energy, which can lie above or below the true saddle. Where the way in has a top too, the values are for the one whose free energy at 500 K is estimated to be higher, and each rate takes whichever is higher by its own method and temperature. One search or more was repeated with springs that keep the face's reacting atoms or the attacked inhibitor in place, as its first path had strayed. That can also bar a real path, such as one that pulls an atom out of the face. A second learned potential also annealed some of the best structures, and its structure is used where DFT found that clearly lower. A lower pose or path, or another reaction altogether, may exist.", "warnings": "The optimiser's points go through the program's interface for dynamics, which can warn of a trajectory's energy whenever the search jumps to an unrelated structure. A real change of electronic state at a given structure shows against its single point, and is then listed as a doubt.", "states": "All of these are r²SCAN+rVV10's, unless a key names another method. An atom's number is its place in the cell, and a bonded neighbour is any atom within about 1.3 times the sum of the covalent radii, which at a saddle can be a mere contact. Energies count from the surface before the step, with any arriving gas far away. Atoms' moments are Hirshfeld's. A slab's gap and edges are those of the whole thin slab at its k-points, surface states and underside included, so they aren't the material's own. The dipole is the whole cell's, and is positive where its positive end is on top. The room above a site is the mean distance to the inhibitors' nearest heavy atom from points 1.5, 3 and 4.5 Å above it, each counted up to 6 Å. Positions are those of the precursor and the atoms that hold it, with the vacuum along +z.", "rates": "Rates are by transition-state theory, from each named method's energies on r²SCAN+rVV10's structures, with a value for each temperature. The spread is the range of the methods' logarithms. rev-vdW-DF2 and optB88-vdW are close kin, so their agreement shows little. Gases are ideal, with their translation, rigid rotation, symmetry number and spin. Vibrations from the clean face are r²SCAN+rVV10's harmonic ones for the same sort of state without the inhibitor, so they leave out any entropy that crowding takes. Estimated vibrations come from a rule of ours, which turns a gas's rigid motions into soft vibrations and is fitted to calculated ones, so their prefactors are only typical ones. On 919 calculated states, most of them outside that fit, it misses the free energy's thermal part by 12% on average (about 13-fold in a rate at 280 °C), and by far more with bulky ligands, so it's shifted to match a like calculated state where there is one. Every site is taken to cover 0.2 nm², to match the calculated one, to ignore its neighbours and to trap each molecule that strikes it while it's empty. Desorption follows from that by detailed balance. “At once” marks a constant over kT/h, about 10¹³ s⁻¹, where this theory fails and no spread is given. A reaction's rate is how fast an unreacted site is converted for good, if that were its only reaction. A product can fall back until its by-product leaves, or until a further step uses it up, which is assumed to take a second. Only the time that a site spends unreacted is counted, so a rate can exceed that step's. The rate includes the wait for a molecule, so it can't exceed the collisions, and methods that all reach that limit may still differ on the barrier. Tunnelling, other conformers and a weakly bound molecule's free gliding are left out, so the spread isn't the whole error. These are single steps on an ideal face, and not rates of growth."}, "known_errors": ["A second check judged r²SCAN+rVV10's mean errors by pass marks that we fixed beforehand. Its measurements are mostly of small molecules, and its desorptions mostly of weakly bound ones, near 200 K. The 55 free-energy barriers to desorption from metals were 22% off, mostly too high, which passes, but is no better than guessing one value for all (rev-vdW-DF2 was 30% off, mostly too low, and misses). Without Au and Ag r²SCAN+rVV10's error is 32%, which would miss. The 31 on bare oxides and graphite were 18% off, which passes (rev-vdW-DF2 was 29% off, and misses). The 20 prefactors of desorption were 1.5 decades off, mostly too high, which only just passes, but is no better than guessing one value for all. The 16 free-energy barriers to a first reaction on metals were 26% off, mostly too low, which misses (rev-vdW-DF2 was 26% off, mostly too low, and misses). The 14 free-energy barriers to a layer's decomposition on metals were 51% off, mostly too high, which misses, and is no better than guessing one value for all (rev-vdW-DF2 was 50% off, and misses). The worst was four times too high, in a perfect layer that left its fragments no free site, and 3 more layers gave no value. The 10 chances that a precursor reacts at a collision were 4.2 decades off, too high in 8, which misses, and is no better than guessing one value for all (rev-vdW-DF2 was 4.0 decades off, too high in 8, and misses). About half of those references are our estimates from the dose that saturates a face, whereas the calculation is for its best site. The 12 chances that H₂ or CH₄ reacts at a collision with a metal were 1.6 decades off, too high in 12, which passes (rev-vdW-DF2 was 1.0 decades off, too high in 10, and passes). The 43 full layers' densities were 27% off, which misses. On metals the outcome was right for 42 of 43 molecules that react on heating, and 18 of 27 that leave whole, which misses. Another 5 of its slowest cases hadn't ended. No rate was checked for a precursor of Mo, Ru or Hf, on a native oxide, or for any precursor on a layer.", "The layer is one packing in a small periodic cell, on an ideal slab, and a missing molecule repeats in every cell. A real layer has a range of gaps, and boundaries and dirt, and can spread aside to make room. A co-reactant can also change it, as by hydrolysing a silane's remaining ligands. So these numbers don't say whether a real film grows. No barrier in a layer has been checked against a measurement.", "Forty cases on layers were searched again, from another seed and with twice the effort. In r²SCAN+rVV10, 76 bound states moved by 0.06 eV on average (5% of the binding), and three were lower by 0.2 to 0.9 eV. 126 reactions' tops moved by 0.15 eV (13% of their mean distance from the gas's level): 12 were lower by 0.2 to 1.3 eV, and 14 higher by 0.2 to 1.0. Both searches share their potentials and their rules for sites, and can miss the same path.", "Outside the rates, energies are electronic ones, extrapolated to no smearing, with no zero-point, thermal or entropy terms and no spin–orbit coupling. They hold for this slab and coverage, and the slab's size wasn't varied for this case.", "These are calculated steps on ideal slabs, and no forecast of whether or where a film grows, even where the methods agree. A rule that we built on such steps called 22 of 50 published cases of selective deposition rightly (44%), where always saying “no selectivity” gets 25."], "on_the_layer_with_one_molecule_missing": {"the_layer_alone": {"room_above_the_roomiest_site_Å": 4.8, "gap_eV": {"r²SCAN+rVV10": 4.17, "HSE06-D3(BJ)": 5.23}, "band_edges_from_the_vacuum_eV": {"r²SCAN+rVV10": {"highest_filled": -6.23, "lowest_empty": -2.06}, "HSE06-D3(BJ)": {"highest_filled": -6.9, "lowest_empty": -1.67}}, "dipole_e_Å": 0.01}, "binding": {"value": {"quantity": "adsorption energy of the whole precursor, which is negative where it binds", "eV": {"r²SCAN+rVV10": -1.62, "HSE06-D3(BJ)": -1.89, "optB88-vdW": -1.6, "rev-vdW-DF2": -1.27}, "agreement": "The slab's 4 methods with dispersion agree on the sign, and span 0.62 eV, or 38% of r²SCAN+rVV10's value."}, "held_by": "bonding of its Mo to the face's O, bonding of its Cl to the face's Zr and hydrogen bonding of its Cl to the face's H", "shortest_distances_Å": {"its Cl to the face's Zr": 2.82, "its Mo to the face's O": 2.18}, "height_of_its_Mo_above_the_undisturbed_layer's_highest_heavy_atom_Å": -2.7, "bader_charge_of_the_bound_molecule_e": -0.16}, "reactions": [{"sort": "scission of its Mo–Cl bond", "equation": "MoCl₅ → MoCl₄* + Cl*"}, {"sort": "exchange of its Cl with the face's O–H", "equation": "O–H* + MoCl₅ → O–MoCl₄* + HCl"}, {"sort": "an attack across the Si–O bond that anchors the inhibitor", "equation": "O–[C₅H₁₃O₂Si]* + MoCl₅ → O–MoCl₄* + [C₅H₁₃O₂Si]Cl*", "outcome": "DFT converged a saddle. On the way in between the inhibitors, the potential found no hump that lay above both its own top of the reaction and a level 1.1 eV under the gas.", "doubts": ["Some of these results are doubtful; see the notes after them."], "values": [{"quantity": "energy of the saddle, from the layer and the gas apart", "eV": {"r²SCAN+rVV10": -0.78, "HSE06-D3(BJ)": -1.03, "optB88-vdW": -0.85, "rev-vdW-DF2": -0.55}, "agreement": "The slab's 4 methods with dispersion agree on the sign, and span 0.48 eV, or 62% of r²SCAN+rVV10's value."}, {"quantity": "barrier, from the bound precursor to the saddle", "eV": {"r²SCAN+rVV10": 0.83, "HSE06-D3(BJ)": 0.86, "optB88-vdW": 0.74, "rev-vdW-DF2": 0.73}, "agreement": "The slab's 4 methods with dispersion span 0.13 eV, or 16% of r²SCAN+rVV10's value."}, {"quantity": "reaction energy with all the products on the surface, from the layer and the gas apart", "eV": {"r²SCAN+rVV10": -2.53, "HSE06-D3(BJ)": -3.02, "optB88-vdW": -2.46, "rev-vdW-DF2": -2.16}, "agreement": "The slab's 4 methods with dispersion agree on the sign, and span 0.86 eV, or 34% of r²SCAN+rVV10's value."}], "states": [{"state": "the reaction's top", "energy_eV": -0.78, "lengths_Å": {"Si146–Cl168": 3.0, "Mo167–O119": 1.77, "Si146–O119": 1.86, "Mo167–Cl168": 2.66}, "height_of_its_Mo_above_the_undisturbed_layer's_highest_heavy_atom_Å": -1.7, "other_changes_among_the_surface's_own_bonds": "Zr97–O119 and Zr100–O107 parted", "bonded_neighbours_Å": {"O119": "Mo167 1.77, Si146 1.86", "Si146": "O107 1.70, O158 1.73, O163 1.85, O119 1.86, C149 1.89", "Cl168": "Mo167 2.66"}, "bader_charges_e": {"O119": -1.09, "Si146": 3.16, "Mo167": 2.23, "Cl168": -0.67}, "moments_muB": {"cell": 1.0, "Mo167": 0.82}, "gap_eV": {"r²SCAN+rVV10": 1.38, "HSE06-D3(BJ)": 2.6}, "dipole_e_Å": -0.79}, {"state": "the products on the surface", "energy_eV": -2.53, "lengths_Å": {"Si146–Cl168": 2.23, "Mo167–O119": 1.65, "Si146–O119": 4.48, "Mo167–Cl168": 4.27}, "height_of_its_Mo_above_the_undisturbed_layer's_highest_heavy_atom_Å": -1.9, "other_changes_among_the_surface's_own_bonds": "Zr97–O119 parted", "bonded_neighbours_Å": {"O119": "Mo167 1.65", "Mo167": "O119 1.65, Cl171 2.31, Cl170 2.31, Cl172 2.40, Cl169 2.47", "Cl168": "Si146 2.23, Zr97 2.70"}, "bader_charges_e": {"O119": -0.71, "Si146": 3.15, "Mo167": 2.19, "Cl168": -0.76}, "moments_muB": {"cell": 1.0, "Mo167": 0.82}, "gap_eV": {"r²SCAN+rVV10": 1.84, "HSE06-D3(BJ)": 3.03}, "dipole_e_Å": -0.58}], "notes_on_the_results": {"doubts": ["Its saddle wasn't followed down to the reactants and the products.", "Bonds that the equation doesn't show have changed in the reaction's top (O108–Si125 parted), and its energy includes that."]}}], "rates": {"celsius": [250, 400, 550], "gas_pressure_Pa": 10, "log10_collisions_with_a_site_per_second": [4.1, 4.1, 4.0], "the_whole_molecule": {"vibrations": "estimated", "entropy_of_adsorption_J_per_mol_K_at_400_C_and_1_bar": -185, "desorption": {"log10_prefactor_per_second_at_400_C": 17.6, "arrhenius_activation_energy_eV_at_400_C": {"r²SCAN+rVV10": 1.48, "rev-vdW-DF2": 1.13, "optB88-vdW": 1.46, "HSE06-D3(BJ)": 1.75}, "log10_rate_constant_per_second": {"r²SCAN+rVV10": [3.3, 6.5, 8.5], "rev-vdW-DF2": [6.6, 9.1, 10.6], "optB88-vdW": [3.5, 6.7, 8.6], "HSE06-D3(BJ)": [0.7, 4.5, 6.8], "spread": [5.9, 4.6, 3.8]}}, "log10_share_of_sites_taken_if_it_did_not_react": {"r²SCAN+rVV10": [-0.1, -2.4, -4.4], "rev-vdW-DF2": [-2.5, -5.0, -6.6], "optB88-vdW": [-0.1, -2.6, -4.6], "HSE06-D3(BJ)": [0.0, -0.5, -2.8], "spread": [2.5, 4.5, 3.8]}}, "reactions": [{"equation": "MoCl₅ → MoCl₄* + Cl*"}, {"equation": "O–H* + MoCl₅ → O–MoCl₄* + HCl"}, {"equation": "O–[C₅H₁₃O₂Si]* + MoCl₅ → O–MoCl₄* + [C₅H₁₃O₂Si]Cl*, where the inhibitor's group is in square brackets", "vibrations": "estimated", "over_its_transition_state_from_the_bound_molecule": {"log10_prefactor_per_second_at_400_C": 13.2, "log10_rate_constant_per_second": {"r²SCAN+rVV10": [4.6, 6.5, 7.7], "rev-vdW-DF2": [5.7, 7.3, 8.4], "optB88-vdW": [5.5, 7.2, 8.3], "HSE06-D3(BJ)": [4.4, 6.4, 7.6], "spread": [1.3, 0.9, 0.8]}}, "log10_rate_per_site_per_second_if_it_were_the_only_reaction": {"r²SCAN+rVV10": [4.0, 3.7, 1.1], "rev-vdW-DF2": [3.1, 1.6, -1.1], "optB88-vdW": [4.1, 3.6, 0.7], "HSE06-D3(BJ)": [4.0, 4.1, 3.8], "spread": [1.0, 2.5, 4.9]}}]}}, "notes_on_the_results": {"doubts": ["Every OH bridges two Zr, whereas half of those on the like face of HfO₂ are terminal, so the two differ in their sites as well as their cation."]}, "run_times": ["annealing of the layer with the learned potential PET-MAD and D3(BJ), 2 runs (166 to 186 atoms): 342 to 863 s each on 16 vCPUs (Intel Xeon).", "search for the precursor's poses on the layer with the learned potential PET-MAD and D3(BJ), 2 runs (172 to 192 atoms): 858 to 885 s each on 16 vCPUs (AMD EPYC).", "search for the precursor's reaction in the layer with the learned potential PET-MAD and D3(BJ), 8 runs (172 to 192 atoms): 3,161 to 5,263 s each on 16 vCPUs (AMD EPYC, Intel Xeon).", "r²SCAN+rVV10 relaxation of a molecule in the DFT code, with the learned potential PET-MAD choosing the steps, 2 runs (2 to 6 atoms): 15 to 104 s each on 8 vCPUs (AMD EPYC).", "r²SCAN+rVV10 single point of a molecule in the DFT code, with a search for lower electronic states, 2 runs (2 to 6 atoms): 16 to 59 s each on 8 vCPUs (AMD EPYC).", "r²SCAN+rVV10 relaxation, with the learned potential PET-MAD choosing the steps, 22 runs (166 to 192 atoms): 29 to 4,136 s each on 16 vCPUs (AMD EPYC, Intel Xeon).", "anneals by molecular dynamics, and relaxations with a learned potential, and not DFT, 8 runs (172 to 192 atoms): 135 to 298 s each on one shared H100.", "r²SCAN+rVV10 single point, with a search for lower electronic states, 16 runs (166 to 192 atoms): 119 to 1,269 s each on 16 vCPUs (AMD EPYC, Intel Xeon).", "r²SCAN+rVV10 search for a saddle in the DFT code, with the learned potential PET-MAD choosing the steps, 3 runs (172 to 192 atoms): 1,260 to 1,742 s each on 16 vCPUs (AMD EPYC, Intel Xeon).", "r²SCAN+rVV10 held relaxation, with the learned potential PET-MAD choosing the steps, 2 runs (172 to 192 atoms): 248 to 752 s each on 16 vCPUs (AMD EPYC, Intel Xeon).", "rev-vdW-DF2 single point, with a search for lower electronic states, 2 runs (166 to 186 atoms): 54 to 56 s each on 16 vCPUs (AMD EPYC).", "optB88-vdW single point, with a search for lower electronic states, 2 runs (166 to 186 atoms): 127 to 205 s each on 16 vCPUs (Intel Xeon).", "HSE06-D3(BJ) single point, with a search for lower electronic states, 2 runs (166 to 186 atoms): 423 to 1,378 s each on 16 vCPUs (AMD EPYC, Intel Xeon).", "rev-vdW-DF2 single point of a molecule in the DFT code, with a search for lower electronic states, 2 runs (2 to 6 atoms): 15 to 35 s each on 8 vCPUs (AMD EPYC).", "optB88-vdW single point of a molecule in the DFT code, with a search for lower electronic states, 2 runs (2 to 6 atoms): 11 to 36 s each on 8 vCPUs (AMD EPYC).", "HSE06-D3(BJ) single point of a molecule in the DFT code, with a search for lower electronic states (6 atoms): 16 s on one H200.", "HSE06-D3(BJ) single point of a molecule in the DFT code, with a search for lower electronic states (2 atoms): 14 s on 8 vCPUs (AMD EPYC).", "rev-vdW-DF2 single points on 6 structures in the DFT code, with a search for lower electronic states (192 atoms): 1,060 s on 16 vCPUs (Intel Xeon).", "optB88-vdW single points on 6 structures in the DFT code, with a search for lower electronic states (192 atoms): 1,495 s on 16 vCPUs (Intel Xeon).", "HSE06-D3(BJ) single points on 6 structures in the DFT code, with a search for lower electronic states (192 atoms): 6,562 s on 16 vCPUs (Intel Xeon).", "rev-vdW-DF2 single points on 8 structures in the DFT code, with a search for lower electronic states (172 atoms): 2,363 s on 16 vCPUs (Intel Xeon).", "optB88-vdW single points on 8 structures in the DFT code, with a search for lower electronic states (172 atoms): 991 s on 16 vCPUs (AMD EPYC).", "HSE06-D3(BJ) single points on 8 structures in the DFT code, with a search for lower electronic states (172 atoms): 5,288 s on 16 vCPUs (AMD EPYC)."]}